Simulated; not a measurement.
{"material": "amorphous Al₅₆Si₃₄Ge₁₀ oxide", "family": "silicate glasses and oxynitrides", "design": {"base": "Al", "second": "Ge", "second_percent": 10, "third": "Si", "third_percent": 34, "fourth": null, "fourth_percent": 0, "nitrogen": 0}, "nominal_atomic_percent": {"Al": 20.59, "Ge": 3.68, "O": 63.24, "Si": 12.5}, "method": "One cell of this glass, which learned potentials quenched from the melt and DFT then relaxed. One cell's values scatter about the glass's. Springs kept the hot anions from pairing. So fast a quench leaves more disorder than a real glass has, and the composition may really crystallise or unmix. VASP then calculated the cells in r²SCAN+rVV10 at one k-point, without spin. A cell counts as relaxed if no force is over 0.15 eV/Å. A learned potential proposes how the ions follow a strain or a field, and directions in which it slides are pinned. That can leave one cell's modulus a fifth too high. The moduli are Voigt's averages, an upper bound. Neighbours are counted within 1.32 times the cation's usual distance to its three nearest anions, and their means are over the cations. The mean bond length averages each kind of bond's median. The formation energy is from the elements' crystals and molecules, whose runs had their own cutoff and k-meshes, with no correction. The electrons' responses are plain r²SCAN's. The spectrum is of independent electrons on a finer mesh, with the empty bands raised by HSE06's shift. Tauc's line is fitted where α is 30,000 to 200,000 per cm, and no gap is given where it ends well below the cells' lowest transitions. The index is at 633 nm, from ε∞ in a finite field, with that spectrum's dispersion.", "check_against_measurements": {"summary": "Against measurements on dense films and bulk glasses of oxides and oxynitrides, this method's mean error, and its root-mean-square error in a change, were: density 1% low and 5% (45 cases); Young's modulus 18% low and 21% (29 cases); index 1% high and 3% (34 cases); dielectric constant κ 3% low and 37% (76 cases); Tauc gap 13% low and 23% (31 cases, and 1 with no value). Over amorphous materials of all sorts, they were 1% high and 2% for 50 bond lengths, and 1% high and 13% for 53 coordination numbers. No formation energy or thermal conductivity was compared.", "properties": {"density": {"bar": "met", "least_change_taken_as_resolved": "12%"}, "Young's modulus": {"bar": "missed, with an error in a change of 21% (23% among films), against a bar of 11% and 64% for predicting no change", "least_change_taken_as_resolved": "26%"}, "refractive index": {"bar": "missed, with an error in a change of 4.1% among films, against a bar of 3.5% and 19% for predicting no change", "least_change_taken_as_resolved": "7%"}, "dielectric constant κ": {"bar": "missed, with an error in a change of 37% (45% among films), against a bar of 15% and 90% for predicting no change", "least_change_taken_as_resolved": "45%"}, "Tauc gap": {"bar": "missed, with an error in a change of 23%, against a bar of 9% and 39% for predicting no change", "least_change_taken_as_resolved": "26%"}, "mean bond length": {"bar": "missed, with an error in a change of 2.7% among films, against a bar of 2% and 22% for predicting no change", "least_change_taken_as_resolved": "4%"}, "mean coordination number": {"bar": "missed, with an error in a change of 13% (15% among films), against a bar of 10% and 69% for predicting no change", "least_change_taken_as_resolved": "17%"}}}, "atoms_in_the_cell": {"Al": 22, "Ge": 3, "O": 65, "Si": 13}, "density_g_per_cm3": 2.964, "youngs_modulus_gpa": 105.004, "mean_coordination": 4.342, "mean_bond_length_angstrom": 1.744, "formation_energy_ev_per_atom": -2.967, "bulk_modulus_gpa": 77.496, "shear_modulus_gpa": 41.205, "failures": [], "structure_from_the_learned_potential": {"cubic_cell_side_angstrom": 10.76, "positions_angstrom": {"Al": [[5.814, 10.428, 1.77], [3.812, 4.963, 7.812], [2.29, 0.965, 5.648], [2.061, 3.947, 1.866], [10.651, 5.198, 10.675], [6.741, 2.757, 1.056], [9.747, 0.48, 5.037], [2.169, 1.356, 0.361], [6.451, 8.561, 3.761], [3.156, 10.697, 8.311], [7.298, 6.546, 9.319], [0.573, 9.093, 6.911], [1.668, 7.367, 4.679], [1.627, 6.621, 8.166], [9.76, 3.567, 2.129], [0.337, 9.234, 1.146], [5.493, 7.17, 1.249], [5.699, 3.728, 5.694], [2.429, 6.67, 0.489], [3.288, 9.254, 0.084], [6.309, 3.519, 8.891], [4.631, 7.063, 5.345]], "Ge": [[3.434, 9.629, 3.484], [6.698, 0.984, 4.321], [5.408, 1.172, 6.797]], "O": [[2.179, 6.257, 2.214], [0.221, 3.004, 7.653], [0.419, 4.312, 1.36], [1.032, 0.089, 1.45], [6.261, 8.559, 1.967], [2.636, 0.027, 10.039], [3.758, 2.17, 0.286], [5.599, 3.985, 0.6], [8.815, 7.328, 8.994], [8.623, 5.898, 5.379], [10.21, 8.965, 2.601], [9.805, 9.644, 7.976], [9.893, 3.953, 9.769], [3.949, 10.007, 1.755], [2.068, 4.845, 7.526], [1.262, 2.386, 10.039], [9.965, 1.88, 2.089], [9.833, 4.381, 3.633], [1.951, 2.706, 5.764], [1.705, 10.468, 7.009], [7.668, 0.062, 8.641], [10.642, 6.986, 4.281], [1.829, 2.195, 2.059], [8.401, 1.083, 4.134], [6.303, 6.953, 4.793], [6.733, 4.343, 4.493], [0.512, 0.914, 4.178], [3.457, 6.577, 8.496], [3.235, 0.349, 4.32], [8.108, 3.957, 1.414], [8.18, 8.53, 4.193], [3.019, 4.696, 0.461], [6.887, 6.353, 0.393], [5.421, 2.117, 4.976], [0.601, 8.05, 8.513], [4.878, 6.149, 2.541], [4.746, 5.08, 6.344], [1.487, 7.558, 6.422], [4.046, 7.533, 0.309], [3.187, 4.137, 3.193], [5.193, 0.583, 8.545], [1.78, 8.394, 0.559], [1.952, 8.753, 3.704], [9.786, 1.328, 9.223], [5.954, 7.547, 8.91], [7.162, 4.945, 8.754], [3.142, 6.347, 4.601], [7.772, 6.139, 2.842], [4.541, 8.064, 6.719], [4.608, 8.477, 4.143], [9.972, 9.162, 10.594], [4.482, 3.908, 9.077], [0.349, 4.923, 5.802], [6.567, 0.17, 6.014], [9.412, 0.986, 6.64], [10.322, 9.43, 5.308], [9.432, 6.134, 0.743], [6.784, 2.142, 10.02], [6.067, 10.411, 0.044], [6.419, 1.437, 2.122], [1.237, 6.08, 9.946], [3.725, 9.08, 8.941], [3.643, 1.048, 6.907], [6.074, 10.316, 3.556], [6.096, 2.822, 7.247]], "Si": [[6.456, 0.544, 9.573], [7.348, 5.794, 4.372], [10.689, 2.677, 9.216], [0.588, 1.23, 2.561], [9.902, 8.461, 9.19], [4.162, 3.662, 10.729], [1.155, 3.768, 6.624], [4.543, 7.844, 8.285], [9.142, 0.402, 8.083], [10.036, 5.459, 4.755], [3.449, 5.701, 3.083], [8.041, 5.662, 1.331], [9.748, 8.494, 4.028]]}}, "structure_relaxed_by_dft": {"cubic_cell_side_angstrom": 10.749, "positions_angstrom": {"Al": [[5.815, 10.394, 1.761], [3.817, 4.959, 7.807], [2.274, 0.963, 5.633], [2.063, 3.943, 1.859], [10.645, 5.197, 10.668], [6.738, 2.756, 1.058], [9.732, 0.482, 5.035], [2.17, 1.35, 0.366], [6.443, 8.548, 3.762], [3.154, 10.699, 8.298], [7.288, 6.543, 9.313], [0.573, 9.083, 6.915], [1.666, 7.362, 4.681], [1.627, 6.612, 8.161], [9.752, 3.551, 2.133], [0.338, 9.225, 1.153], [5.489, 7.159, 1.241], [5.688, 3.721, 5.676], [2.428, 6.664, 0.488], [3.28, 9.246, 0.08], [6.314, 3.513, 8.863], [4.627, 7.049, 5.343]], "Ge": [[3.433, 9.615, 3.477], [6.684, 0.995, 4.269], [5.396, 1.165, 6.759]], "O": [[2.169, 6.24, 2.21], [0.229, 2.995, 7.651], [0.417, 4.301, 1.361], [1.053, 0.08, 1.465], [6.269, 8.539, 1.958], [2.628, 0.031, 10.029], [3.754, 2.168, 0.285], [5.594, 3.983, 0.626], [8.793, 7.336, 8.988], [8.614, 5.884, 5.386], [10.196, 8.96, 2.606], [9.804, 9.649, 7.976], [9.877, 3.966, 9.753], [3.946, 9.984, 1.741], [2.076, 4.836, 7.526], [1.247, 2.383, 10.051], [9.969, 1.865, 2.095], [9.831, 4.368, 3.636], [1.947, 2.706, 5.747], [1.701, 10.462, 7.005], [7.649, 0.062, 8.621], [10.627, 6.979, 4.283], [1.838, 2.192, 2.064], [8.398, 1.084, 4.116], [6.294, 6.935, 4.785], [6.734, 4.324, 4.479], [0.524, 0.909, 4.194], [3.458, 6.57, 8.487], [3.229, 0.347, 4.312], [8.109, 3.952, 1.412], [8.165, 8.522, 4.203], [3.015, 4.695, 0.452], [6.88, 6.34, 0.388], [5.402, 2.117, 4.952], [0.587, 8.032, 8.506], [4.873, 6.148, 2.536], [4.745, 5.081, 6.332], [1.49, 7.553, 6.422], [4.04, 7.523, 0.307], [3.194, 4.127, 3.184], [5.173, 0.582, 8.524], [1.771, 8.381, 0.556], [1.949, 8.733, 3.689], [9.752, 1.34, 9.222], [5.947, 7.548, 8.914], [7.161, 4.945, 8.74], [3.133, 6.336, 4.601], [7.773, 6.135, 2.841], [4.538, 8.059, 6.71], [4.601, 8.456, 4.14], [9.96, 9.176, 10.59], [4.497, 3.911, 9.072], [0.355, 4.926, 5.809], [6.563, 0.166, 5.978], [9.398, 1.0, 6.632], [10.312, 9.419, 5.313], [9.432, 6.139, 0.744], [6.763, 2.145, 10.006], [6.058, 10.4, 0.039], [6.426, 1.435, 2.135], [1.24, 6.074, 9.939], [3.717, 9.077, 8.933], [3.629, 1.056, 6.886], [6.05, 10.297, 3.543], [6.085, 2.821, 7.227]], "Si": [[6.436, 0.544, 9.552], [7.343, 5.78, 4.369], [10.672, 2.68, 9.214], [0.608, 1.222, 2.574], [9.885, 8.465, 9.189], [4.165, 3.661, 10.72], [1.16, 3.764, 6.622], [4.538, 7.842, 8.278], [9.124, 0.411, 8.073], [10.028, 5.449, 4.76], [3.446, 5.696, 3.083], [8.04, 5.659, 1.328], [9.733, 8.486, 4.033]]}}, "run_times": ["melt and quench on the learned potential PET-MAD-S 1.6 (with VASP's single points, to correct its pressure), 6 runs (98 to 103 atoms): 8,351 to 9,295 s each on 4 vCPUs (AMD EPYC).", "r²SCAN+rVV10 relaxation in VASP, 6 runs (98 to 103 atoms): 321 to 1,082 s each on 16 vCPUs (AMD EPYC, Intel Xeon).", "r²SCAN response to a field in VASP, 4 runs (98 atoms): 865 to 1,101 s each on 16 vCPUs (AMD EPYC, Intel Xeon).", "r²SCAN+rVV10 force constants in VASP, 4 runs (98 atoms): 638 to 1,530 s each on 16 vCPUs (AMD EPYC, Intel Xeon).", "r²SCAN+rVV10 elastic constants in VASP, 6 runs (98 to 103 atoms): 1,384 to 1,999 s each on 16 vCPUs (AMD EPYC, Intel Xeon).", "HSE06 levels in VASP, 4 runs (98 atoms): 103 to 191 s each on 16 vCPUs (AMD EPYC, Intel Xeon).", "r²SCAN optical spectrum in VASP, 4 runs (98 atoms): 522 to 730 s each on 16 vCPUs (AMD EPYC)."]}